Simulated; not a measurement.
{"pair": "Na–Cu", "atomic_numbers": [11, 29], "series": ["Short-range repulsion between Na and another atom", "Short-range repulsion between Cu and another atom"], "about": "The energy of two neutral atoms as they're pushed together, over that of the separate atoms in the same method. It sets how an ion scatters and slows in plasma etching, sputtering and implantation. Each value is that of the lowest electronic state found with the nuclei at rest. A real collision can be too fast to stay in that state, and can eject electrons, and in a solid the neighbours change the last few eV.", "method": "All-electron calculations in PySCF, spin-unrestricted, with scalar relativity (spin-free X2C), Gaussian nuclei, density fitting and no spin–orbit coupling. The basis is Dyall's uncontracted all-electron triple-zeta one, to which we added even-tempered diffuse functions, and d and f functions in its gaps. It has no counterpoise correction. Of the functionals, r²SCAN is the main one, and only ωB97M-V has a term for dispersion.", "search": "At each distance r²SCAN searched the spins and the numbers of filled σ, π, δ and φ orbitals, in the like double-zeta basis, with real orbitals and the symmetry C2v. It moved one electron at a time, tried the neighbouring distances' configurations and orbitals, and tried opposite spins on the two atoms. The other methods ranked up to twelve of its configurations within 2 eV of its lowest, in that basis. Its own lowest few and each of theirs were then run in the triple-zeta basis, where each method gives its lowest. They all start from r²SCAN's orbitals, so they can miss a state that it puts higher or lacks, as where Hartree–Fock would part the two spins further, or slide into another of the same symmetry. No solution's stability was tested, so one may be a saddle point, and too high. For each free atom, up to eight within 2 eV were run in every method. A d-block atom was also run from every high-spin filling of its s and d orbitals, and of their hybrids. Under about 100 eV, Hartree–Fock then made a like search of its own for the pair, and gives the lower of its two results. MP2 and CCSD(T) weren't run on that search's states.", "correlated_methods": "CCSD(T) is unrestricted MP2 in the triple-zeta basis, plus the difference between CCSD(T) and MP2 in the double-zeta one, without its highest empty orbitals. For the pair it's the lowest over the configurations that are lowest in r²SCAN, ωB97M-V or MP2. A run with an amplitude over 0.6 has broken down, and isn't counted, for the pair or for an atom. CCSD(T) also needs the same Hartree–Fock determinant in both bases. So under 100 eV it isn't given where a jump in the difference between their MP2 correlation energies suggests otherwise, as at about 0.2% of points. MP2 and CCSD(T) correlate the outer 28 of the 40 electrons, and are given only at distances where a gap still lies between those and the rest. In MP2 tests of four heavy pairs that freeze shallow shells, that raised the repulsion by up to 4% at 20 to 110 eV, and by up to 16% at a few eV.", "formulas": "ZBL, Kr–C and Molière aren't calculations of this pair. They're the general screened Coulomb formulas that simulators of sputtering and implantation use, with the last two on Firsov's screening length, as in SDTrimSP's manual (Mutzke et al., report IPP 2019-02).", "numerical_checks": "A sample of 89 pairs was searched again, about twice as widely. Atoms with open d shells are the hardest to search, and there is one such atom in 39 of those pairs, and two in 14. Of the sample's 1845 distances, the second search was over 0.05 eV lower at 5 (at worst by 0.08 eV, for Mg–La at 2.2 Å, or 4% of its energy of 2.11 eV), and the first at 4 (at worst by 0.12 eV, for Br–Zr at 2 Å, or 7.1% of its energy of -1.67 eV). At 24 test geometries of 12 pairs, a much finer grid, exact integrals on the same density, and dropping fewer nearly dependent functions each moved r²SCAN's repulsion by at most 0.004 eV, and at most 0.7%.", "lab_check": "This sort of pair hasn't been checked against measurements, which we have only for pairs of noble gases. Pairs of noble gases missed our check against 26 curves of 14 pairs, which were fitted to the scattering of fast beams between 1954 and 1974, and mostly come from one review (Leonas, Sov. Phys. Usp. 15, 266 (1973)). At the middles of those curves, from 0.4 to 78 eV, r²SCAN's closest approach is off by a mean 5.4% (the mark was 5%, the signed mean is +3.7% and the worst 13%), CCSD(T)'s by 5.4% and the ZBL formula's by 9.7%. In its changes between pairs, of a mean 0.61 Å, r²SCAN is off by 21% (the mark was a third), with the right sign in 219 of the 222 over 0.1 Å.", "doubts": ["Some of these results are doubtful; see the notes after them."], "free_atoms_in_r²SCAN": {"Na": {"spin": 1, "highest_filled_level_eV": -3.11}, "Cu": {"spin": 1, "highest_filled_level_eV": -4.91}}, "energies_eV": [{"distance_Å": 0.15, "r²SCAN": 10723.9, "LDA": 10713.1, "PBE0": 10722.2, "ωB97M-V": 10725.6, "Hartree–Fock": 10724.2, "MP2": 10728.5, "CCSD(T)": 10726.1, "ZBL": 10763.8, "Kr–C": 10901.2, "Molière": 10455.1}, {"distance_Å": 0.2, "r²SCAN": 6121.9, "LDA": 6112.5, "PBE0": 6120.1, "ωB97M-V": 6123.2, "Hartree–Fock": 6120.2, "MP2": 6124.7, "CCSD(T)": 6122.2, "ZBL": 6204.1, "Kr–C": 6341.2, "Molière": 6122.4}, {"distance_Å": 0.25, "r²SCAN": 3894.9, "LDA": 3886.1, "PBE0": 3893.1, "ωB97M-V": 3896.2, "Hartree–Fock": 3893.6, "MP2": 3897.8, "CCSD(T)": 3895.3, "ZBL": 3882.6, "Kr–C": 4022.0, "Molière": 3940.0}, {"distance_Å": 0.3, "r²SCAN": 2577.5, "LDA": 2570.2, "PBE0": 2576.3, "ωB97M-V": 2578.3, "Hartree–Fock": 2577.9, "MP2": 2580.7, "CCSD(T)": 2578.6, "ZBL": 2567.8, "Kr–C": 2697.8, "Molière": 2703.8}, {"distance_Å": 0.35, "r²SCAN": 1730.5, "LDA": 1724.7, "PBE0": 1729.4, "ωB97M-V": 1731.0, "Hartree–Fock": 1729.8, "MP2": 1732.7, "CCSD(T)": 1730.7, "ZBL": 1768.8, "Kr–C": 1882.2, "Molière": 1942.4}, {"distance_Å": 0.4, "r²SCAN": 1197.3, "LDA": 1192.4, "PBE0": 1196.6, "ωB97M-V": 1197.8, "Hartree–Fock": 1197.2, "MP2": 1199.4, "CCSD(T)": 1197.6, "ZBL": 1257.9, "Kr–C": 1352.6, "Molière": 1442.8}, {"distance_Å": 0.45, "r²SCAN": 853.9, "LDA": 849.4, "PBE0": 853.6, "ωB97M-V": 854.5, "Hartree–Fock": 855.3, "MP2": 856.0, "CCSD(T)": 854.7, "ZBL": 917.9, "Kr–C": 995.0, "Molière": 1098.6}, {"distance_Å": 0.5, "r²SCAN": 625.3, "LDA": 621.0, "PBE0": 625.1, "ωB97M-V": 625.8, "Hartree–Fock": 627.6, "MP2": 627.2, "CCSD(T)": 626.3, "ZBL": 684.1, "Kr–C": 746.1, "Molière": 852.2}, {"distance_Å": 0.6, "r²SCAN": 357.2, "LDA": 353.8, "PBE0": 356.9, "ωB97M-V": 357.8, "Hartree–Fock": 358.7, "MP2": 359.2, "CCSD(T)": 358.1, "ZBL": 399.7, "Kr–C": 439.4, "Molière": 533.7}, {"distance_Å": 0.7, "r²SCAN": 216.9, "LDA": 214.3, "PBE0": 216.7, "ωB97M-V": 217.5, "Hartree–Fock": 218.1, "MP2": 219.0, "CCSD(T)": 217.9, "ZBL": 245.9, "Kr–C": 271.7, "Molière": 346.6}, {"distance_Å": 0.8, "r²SCAN": 134.2, "LDA": 131.9, "PBE0": 134.3, "ωB97M-V": 134.8, "Hartree–Fock": 135.9, "MP2": 135.9, "CCSD(T)": 135.2, "ZBL": 157.2, "Kr–C": 174.5, "Molière": 230.6}, {"distance_Å": 0.9, "r²SCAN": 81.33, "LDA": 79.35, "PBE0": 81.53, "ωB97M-V": 81.92, "Hartree–Fock": 83.12, "MP2": 82.35, "CCSD(T)": 81.89, "ZBL": 103.5, "Kr–C": 115.4, "Molière": 156.2}, {"distance_Å": 1.0, "r²SCAN": 48.98, "LDA": 47.3, "PBE0": 49.28, "ωB97M-V": 49.5, "Hartree–Fock": 50.83, "MP2": 49.76, "CCSD(T)": 49.36, "ZBL": 69.79, "Kr–C": 78.19, "Molière": 107.1}, {"distance_Å": 1.1, "r²SCAN": 29.75, "LDA": 28.34, "PBE0": 30.07, "ωB97M-V": 30.17, "Hartree–Fock": 31.62, "MP2": 30.38, "CCSD(T)": 29.96, "ZBL": 47.99, "Kr–C": 53.95, "Molière": 74.26}, {"distance_Å": 1.2, "r²SCAN": 18.29, "LDA": 17.09, "PBE0": 18.61, "ωB97M-V": 18.64, "Hartree–Fock": 20.15, "MP2": 18.62, "CCSD(T)": 18.37, "ZBL": 33.57, "Kr–C": 37.77, "Molière": 51.91}, {"distance_Å": 1.3, "r²SCAN": 11.34, "LDA": 10.32, "PBE0": 11.67, "ωB97M-V": 11.64, "Hartree–Fock": 13.2, "MP2": 11.68, "CCSD(T)": 11.41, "ZBL": 23.84, "Kr–C": 26.76, "Molière": 36.54}, {"distance_Å": 1.4, "r²SCAN": 7.018, "LDA": 6.121, "PBE0": 7.337, "ωB97M-V": 7.271, "Hartree–Fock": 8.875, "MP2": 7.357, "CCSD(T)": 7.089, "ZBL": 17.16, "Kr–C": 19.15, "Molière": 25.88}, {"distance_Å": 1.5, "r²SCAN": 4.234, "LDA": 3.431, "PBE0": 4.543, "ωB97M-V": 4.446, "Hartree–Fock": 6.092, "MP2": 4.561, "CCSD(T)": 4.304, "ZBL": 12.51, "Kr–C": 13.8, "Molière": 18.42}, {"distance_Å": 1.6, "r²SCAN": 2.377, "LDA": 1.643, "PBE0": 2.674, "ωB97M-V": 2.555, "Hartree–Fock": 4.246, "MP2": 2.683, "CCSD(T)": 2.445, "ZBL": 9.231, "Kr–C": 10.02, "Molière": 13.17}, {"distance_Å": 1.8, "r²SCAN": 0.204, "LDA": -0.432, "PBE0": 0.476, "ωB97M-V": 0.33, "Hartree–Fock": 2.084, "MP2": 0.457, "CCSD(T)": 0.261, "ZBL": 5.185, "Kr–C": 5.353, "Molière": 6.811}, {"distance_Å": 2.0, "r²SCAN": -0.88, "LDA": -1.444, "PBE0": -0.632, "ωB97M-V": -0.792, "Hartree–Fock": 0.967, "MP2": -0.669, "CCSD(T)": -0.835, "ZBL": 3.023, "Kr–C": 2.906, "Molière": 3.566}, {"distance_Å": 2.2, "r²SCAN": -1.401, "LDA": -1.905, "PBE0": -1.176, "ωB97M-V": -1.341, "Hartree–Fock": 0.373, "MP2": -1.21, "CCSD(T)": -1.366, "ZBL": 1.82, "Kr–C": 1.596, "Molière": 1.886}], "closest_approach": {"about": "The turning point of a head-on collision with that energy in the centre-of-mass frame, by interpolating each method's energies.", "values": [{"energy_eV": 1, "distance_Å": {"r²SCAN": 1.709, "LDA": 1.648, "PBE0": 1.738, "ωB97M-V": 1.724, "Hartree–Fock": 1.992, "MP2": 1.737, "CCSD(T)": 1.715, "ZBL": 2.45, "Kr–C": 2.358, "Molière": 2.402}, "formulas'_errors_in_%_of_r²SCAN's_distance": {"ZBL": 43.4, "Kr–C": 38.0, "Molière": 40.5}, "of_the_methods_but_Hartree–Fock": {"spread_in_%_of_r²SCAN's_distance": 5.2, "against_ZBL": "all stop the atoms closer together"}}, {"energy_eV": 3, "distance_Å": {"r²SCAN": 1.562, "LDA": 1.521, "PBE0": 1.58, "ωB97M-V": 1.573, "Hartree–Fock": 1.698, "MP2": 1.58, "CCSD(T)": 1.566, "ZBL": 2.003, "Kr–C": 1.989, "Molière": 2.054}, "formulas'_errors_in_%_of_r²SCAN's_distance": {"ZBL": 28.2, "Kr–C": 27.4, "Molière": 31.5}, "of_the_methods_but_Hartree–Fock": {"spread_in_%_of_r²SCAN's_distance": 3.8, "against_ZBL": "all stop the atoms closer together"}}, {"energy_eV": 10, "distance_Å": {"r²SCAN": 1.326, "LDA": 1.306, "PBE0": 1.333, "ωB97M-V": 1.332, "Hartree–Fock": 1.369, "MP2": 1.334, "CCSD(T)": 1.328, "ZBL": 1.573, "Kr–C": 1.6, "Molière": 1.683}, "formulas'_errors_in_%_of_r²SCAN's_distance": {"ZBL": 18.6, "Kr–C": 20.7, "Molière": 26.9}, "of_the_methods_but_Hartree–Fock": {"spread_in_%_of_r²SCAN's_distance": 2.1, "against_ZBL": "all stop the atoms closer together"}}, {"energy_eV": 30, "distance_Å": {"r²SCAN": 1.098, "LDA": 1.089, "PBE0": 1.1, "ωB97M-V": 1.101, "Hartree–Fock": 1.111, "MP2": 1.103, "CCSD(T)": 1.1, "ZBL": 1.232, "Kr–C": 1.267, "Molière": 1.357}, "formulas'_errors_in_%_of_r²SCAN's_distance": {"ZBL": 12.2, "Kr–C": 15.3, "Molière": 23.6}, "of_the_methods_but_Hartree–Fock": {"spread_in_%_of_r²SCAN's_distance": 1.3, "against_ZBL": "all stop the atoms closer together"}}, {"energy_eV": 100, "distance_Å": {"r²SCAN": 0.859, "LDA": 0.855, "PBE0": 0.859, "ωB97M-V": 0.86, "Hartree–Fock": 0.863, "MP2": 0.861, "CCSD(T)": 0.86, "ZBL": 0.909, "Kr–C": 0.936, "Molière": 1.019}, "formulas'_errors_in_%_of_r²SCAN's_distance": {"ZBL": 5.8, "Kr–C": 9.0, "Molière": 18.6}, "of_the_methods_but_Hartree–Fock": {"spread_in_%_of_r²SCAN's_distance": 0.8, "against_ZBL": "all stop the atoms closer together"}}, {"energy_eV": 300, "distance_Å": {"r²SCAN": 0.634, "LDA": 0.632, "PBE0": 0.634, "ωB97M-V": 0.634, "Hartree–Fock": 0.635, "MP2": 0.635, "CCSD(T)": 0.635, "ZBL": 0.658, "Kr–C": 0.679, "Molière": 0.735}, "formulas'_errors_in_%_of_r²SCAN's_distance": {"ZBL": 3.8, "Kr–C": 7.0, "Molière": 15.9}, "of_the_methods_but_Hartree–Fock": {"spread_in_%_of_r²SCAN's_distance": 0.5, "against_ZBL": "all stop the atoms closer together"}}, {"energy_eV": 1000, "distance_Å": {"r²SCAN": 0.4261, "LDA": 0.4254, "PBE0": 0.426, "ωB97M-V": 0.4262, "Hartree–Fock": 0.4262, "MP2": 0.4264, "CCSD(T)": 0.4262, "ZBL": 0.436, "Kr–C": 0.4491, "Molière": 0.4681}, "formulas'_errors_in_%_of_r²SCAN's_distance": {"ZBL": 2.3, "Kr–C": 5.4, "Molière": 9.9}, "of_the_methods_but_Hartree–Fock": {"spread_in_%_of_r²SCAN's_distance": 0.2, "against_ZBL": "all stop the atoms closer together"}}, {"energy_eV": 3000, "distance_Å": {"r²SCAN": 0.2813, "LDA": 0.281, "PBE0": 0.2812, "ωB97M-V": 0.2813, "Hartree–Fock": 0.2813, "MP2": 0.2814, "CCSD(T)": 0.2813, "ZBL": 0.2805, "Kr–C": 0.2861, "Molière": 0.2855}, "formulas'_errors_in_%_of_r²SCAN's_distance": {"ZBL": -0.3, "Kr–C": 1.7, "Molière": 1.5}, "of_the_methods_but_Hartree–Fock": {"spread_in_%_of_r²SCAN's_distance": 0.2, "against_ZBL": "all stop the atoms farther apart"}}]}, "momentum_transfer_cross_section": {"about": "The classical scattering integral of 1 − cos θ over the impact area, at that energy in the centre-of-mass frame, by our own quadrature. A calculated curve counts only where it's positive, so the pair's attraction is left out. The nuclear stopping is the energy that the moving atom loses to one at rest, integrated over the impact area, and so is that area times half its loss in a head-on collision. It's for the elements' mean masses, and leaves out electronic stopping.", "values": [{"energy_eV": 100, "area_Å²": {"r²SCAN": 2.72, "LDA": 2.69, "PBE0": 2.72, "ωB97M-V": 2.73, "Hartree–Fock": 2.73, "MP2": 2.73, "CCSD(T)": 2.72, "ZBL": 3.15, "Kr–C": 3.35, "Molière": 3.93}, "formulas'_errors_in_%_of_r²SCAN's_area": {"ZBL": 15.9, "Kr–C": 23.2, "Molière": 44.7}, "nuclear_stopping": {"Na on Cu": {"energy_in_the_laboratory_eV": 136, "eV_Å²": {"r²SCAN": 144.0, "ZBL": 167.0}}, "Cu on Na": {"energy_in_the_laboratory_eV": 376, "eV_Å²": {"r²SCAN": 399.0, "ZBL": 462.0}}}}, {"energy_eV": 300, "area_Å²": {"r²SCAN": 1.59, "LDA": 1.58, "PBE0": 1.59, "ωB97M-V": 1.59, "Hartree–Fock": 1.59, "MP2": 1.6, "CCSD(T)": 1.6, "ZBL": 1.72, "Kr–C": 1.83, "Molière": 2.17}, "formulas'_errors_in_%_of_r²SCAN's_area": {"ZBL": 7.9, "Kr–C": 14.8, "Molière": 36.1}, "nuclear_stopping": {"Na on Cu": {"energy_in_the_laboratory_eV": 409, "eV_Å²": {"r²SCAN": 254.0, "ZBL": 274.0}}, "Cu on Na": {"energy_in_the_laboratory_eV": 1129, "eV_Å²": {"r²SCAN": 701.0, "ZBL": 756.0}}}}, {"energy_eV": 1000, "area_Å²": {"r²SCAN": 0.75, "LDA": 0.747, "PBE0": 0.75, "ωB97M-V": 0.75, "Hartree–Fock": 0.751, "MP2": 0.752, "CCSD(T)": 0.751, "ZBL": 0.794, "Kr–C": 0.845, "Molière": 0.956}, "formulas'_errors_in_%_of_r²SCAN's_area": {"ZBL": 5.8, "Kr–C": 12.6, "Molière": 27.5}, "nuclear_stopping": {"Na on Cu": {"energy_in_the_laboratory_eV": 1362, "eV_Å²": {"r²SCAN": 399.0, "ZBL": 422.0}}, "Cu on Na": {"energy_in_the_laboratory_eV": 3764, "eV_Å²": {"r²SCAN": 1100.0, "ZBL": 1170.0}}}}, {"energy_eV": 3000, "area_Å²": {"r²SCAN": 0.345, "LDA": 0.344, "PBE0": 0.345, "ωB97M-V": 0.345, "Hartree–Fock": 0.345, "MP2": 0.345, "CCSD(T)": 0.345, "ZBL": 0.35, "Kr–C": 0.369, "Molière": 0.384}, "formulas'_errors_in_%_of_r²SCAN's_area": {"ZBL": 1.6, "Kr–C": 6.9, "Molière": 11.5}, "nuclear_stopping": {"Na on Cu": {"energy_in_the_laboratory_eV": 4085, "eV_Å²": {"r²SCAN": 550.0, "ZBL": 558.0}}, "Cu on Na": {"energy_in_the_laboratory_eV": 11292, "eV_Å²": {"r²SCAN": 1520.0, "ZBL": 1540.0}}}}]}, "electronic_states": {"about": "In r²SCAN. The screening is the energy as a share of the bare nuclei's repulsion. The spin is the excess of electrons with one spin over those with the other, or 2S. Where S² is well over S(S + 1), the determinant mixes several spin states, and its spin needn't be the true ground state's. Other methods' spins are given where their lowest configuration's differs. A dipole is positive if the second atom's end is. The next configuration's energy is over the lowest's, and is given only where one that was run lies within 1 eV. It has to differ in its numbers of σ, π, δ or φ electrons, or of doubly filled orbitals.", "values": [{"distance_Å": 0.15, "screening": 0.35, "electrons": "18 σ, 18 π, 4 δ", "spin": 2, "S²": 2.0, "highest_filled_level_eV": -2.95, "dipole_D": -4.32, "starts_tried": 10}, {"distance_Å": 0.2, "screening": 0.267, "electrons": "18 σ, 18 π, 4 δ", "spin": 2, "S²": 2.0, "highest_filled_level_eV": -3.28, "dipole_D": -4.2, "starts_tried": 12}, {"distance_Å": 0.25, "screening": 0.212, "electrons": "18 σ, 18 π, 4 δ", "spin": 2, "S²": 2.01, "highest_filled_level_eV": -3.31, "dipole_D": -3.8, "starts_tried": 14}, {"distance_Å": 0.3, "screening": 0.168, "electrons": "20 σ, 16 π, 4 δ", "spin": 0, "S²": 0.0, "highest_filled_level_eV": -5.37, "dipole_D": 0.02, "starts_tried": 6}, {"distance_Å": 0.35, "screening": 0.132, "electrons": "20 σ, 16 π, 4 δ", "spin": 0, "S²": 0.0, "highest_filled_level_eV": -5.03, "dipole_D": 0.63, "starts_tried": 6}, {"distance_Å": 0.4, "screening": 0.104, "electrons": "20 σ, 16 π, 4 δ", "spin": 0, "S²": 0.0, "highest_filled_level_eV": -4.61, "dipole_D": 1.11, "starts_tried": 5}, {"distance_Å": 0.45, "screening": 0.0837, "electrons": "20 σ, 16 π, 4 δ", "spin": 0, "S²": 0.0, "highest_filled_level_eV": -4.18, "dipole_D": 1.49, "starts_tried": 8}, {"distance_Å": 0.5, "screening": 0.0681, "electrons": "20 σ, 16 π, 4 δ", "spin": 0, "S²": 0.0, "highest_filled_level_eV": -3.85, "dipole_D": 1.84, "starts_tried": 9}, {"distance_Å": 0.6, "screening": 0.0467, "electrons": "19 σ, 17 π, 4 δ", "spin": 2, "S²": 2.01, "highest_filled_level_eV": -3.69, "dipole_D": 1.52, "next_configuration_eV": 0.53, "starts_tried": 12}, {"distance_Å": 0.7, "screening": 0.0331, "electrons": "18 σ, 18 π, 4 δ", "spin": 2, "S²": 2.01, "highest_filled_level_eV": -3.51, "dipole_D": -1.08, "next_configuration_eV": 0.12, "starts_tried": 12}, {"distance_Å": 0.8, "screening": 0.0234, "electrons": "18 σ, 18 π, 4 δ", "spin": 2, "S²": 2.01, "highest_filled_level_eV": -3.3, "dipole_D": -0.97, "next_configuration_eV": 0.06, "starts_tried": 12}, {"distance_Å": 0.9, "screening": 0.0159, "electrons": "20 σ, 16 π, 4 δ", "spin": 0, "S²": 0.7, "highest_filled_level_eV": -3.35, "dipole_D": -0.09, "spin_in_other_methods": {"Hartree–Fock": 2}, "next_configuration_eV": 0.2, "starts_tried": 12}, {"distance_Å": 1.0, "screening": 0.0107, "electrons": "20 σ, 16 π, 4 δ", "spin": 0, "S²": 0.44, "highest_filled_level_eV": -3.46, "dipole_D": -1.19, "next_configuration_eV": 0.58, "starts_tried": 9}, {"distance_Å": 1.1, "screening": 0.00713, "electrons": "20 σ, 16 π, 4 δ", "spin": 0, "S²": 0.22, "highest_filled_level_eV": -3.56, "dipole_D": -2.2, "next_configuration_eV": 0.95, "starts_tried": 8}, {"distance_Å": 1.2, "screening": 0.00478, "electrons": "20 σ, 16 π, 4 δ", "spin": 0, "S²": 0.0, "highest_filled_level_eV": -3.71, "dipole_D": -3.16, "starts_tried": 8}, {"distance_Å": 1.3, "screening": 0.00321, "electrons": "20 σ, 16 π, 4 δ", "spin": 0, "S²": 0.0, "highest_filled_level_eV": -3.86, "dipole_D": -3.45, "starts_tried": 8}, {"distance_Å": 1.4, "screening": 0.00214, "electrons": "20 σ, 16 π, 4 δ", "spin": 0, "S²": 0.0, "highest_filled_level_eV": -4.01, "dipole_D": -3.67, "starts_tried": 8}, {"distance_Å": 1.5, "screening": 0.00138, "electrons": "20 σ, 16 π, 4 δ", "spin": 0, "S²": 0.0, "highest_filled_level_eV": -4.15, "dipole_D": -3.85, "starts_tried": 8}, {"distance_Å": 1.6, "screening": 0.000828, "electrons": "20 σ, 16 π, 4 δ", "spin": 0, "S²": 0.0, "highest_filled_level_eV": -4.26, "dipole_D": -4.0, "starts_tried": 12}, {"distance_Å": 1.8, "screening": 7.98e-05, "electrons": "20 σ, 16 π, 4 δ", "spin": 0, "S²": 0.0, "highest_filled_level_eV": -4.39, "dipole_D": -4.29, "starts_tried": 14}, {"distance_Å": 2.0, "screening": -0.000383, "electrons": "20 σ, 16 π, 4 δ", "spin": 0, "S²": 0.0, "highest_filled_level_eV": -4.27, "dipole_D": -4.62, "starts_tried": 14}, {"distance_Å": 2.2, "screening": -0.000671, "electrons": "20 σ, 16 π, 4 δ", "spin": 0, "S²": 0.0, "highest_filled_level_eV": -4.0, "dipole_D": -4.99, "starts_tried": 14}]}, "convergence_with_the_basis": [{"distance_Å": 0.3, "r²SCAN_eV": {"double_zeta": 2618.0, "triple_zeta": 2577.5, "quadruple_zeta": 2575.2}, "triple_over_quadruple_in_%": 0.1}, {"distance_Å": 0.6, "r²SCAN_eV": {"double_zeta": 362.2, "triple_zeta": 357.2, "quadruple_zeta": 356.7}, "triple_over_quadruple_in_%": 0.1}, {"distance_Å": 1.1, "r²SCAN_eV": {"double_zeta": 29.93, "triple_zeta": 29.75, "quadruple_zeta": 29.72}, "triple_over_quadruple_in_%": 0.1}, {"distance_Å": 1.6, "r²SCAN_eV": {"double_zeta": 2.399, "triple_zeta": 2.377, "quadruple_zeta": 2.365}, "triple_over_quadruple_in_%": 0.5}], "against_VASP": {"about": "How close VASP's PAW files can come. These are other runs than those above: r²SCAN without spin and with Fermi smearing of 0.3 eV, for the pair and its atoms, so that both codes treat spin and occupations alike. The values are free energies. VASP had its PBE-made files, a cubic box of 11 Å and the stated cutoff. Its error is against PySCF with all electrons, and includes those of its frozen cores, its overlapping spheres, its cutoff and its box, and that of PySCF's basis. The box's reached 3.5% in tests with Cs, at 3 eV. VASP's error is given as a percentage only where the all-electron repulsion is over 3 eV. A null is a run that didn't converge or finish, as VASP's may not where its spheres overlap far.", "values": [{"distance_Å": 0.7, "all_electrons_eV": 216.9, "VASP_eV": {"Na and Cu at 400 eV": -29.0, "Na_pv and Cu_pv at 400 eV": 191.7, "Na_sv_GW and Cu_sv_GW at 900 eV": 377.9}, "error_in_%": {"Na and Cu at 400 eV": -113.4, "Na_pv and Cu_pv at 400 eV": -11.6, "Na_sv_GW and Cu_sv_GW at 900 eV": 74.2}}, {"distance_Å": 0.8, "all_electrons_eV": 134.1, "VASP_eV": {"Na and Cu at 400 eV": -23.93, "Na_pv and Cu_pv at 400 eV": 94.8, "Na_sv_GW and Cu_sv_GW at 900 eV": 204.2}, "error_in_%": {"Na and Cu at 400 eV": -117.8, "Na_pv and Cu_pv at 400 eV": -29.3, "Na_sv_GW and Cu_sv_GW at 900 eV": 52.3}}, {"distance_Å": 0.9, "all_electrons_eV": 81.35, "VASP_eV": {"Na and Cu at 400 eV": -16.03, "Na_pv and Cu_pv at 400 eV": 47.76, "Na_sv_GW and Cu_sv_GW at 900 eV": 110.8}, "error_in_%": {"Na and Cu at 400 eV": -119.7, "Na_pv and Cu_pv at 400 eV": -41.3, "Na_sv_GW and Cu_sv_GW at 900 eV": 36.2}}, {"distance_Å": 1.0, "all_electrons_eV": 49.04, "VASP_eV": {"Na and Cu at 400 eV": -8.135, "Na_pv and Cu_pv at 400 eV": 26.97, "Na_sv_GW and Cu_sv_GW at 900 eV": 61.63}, "error_in_%": {"Na and Cu at 400 eV": -116.6, "Na_pv and Cu_pv at 400 eV": -45.0, "Na_sv_GW and Cu_sv_GW at 900 eV": 25.7}}, {"distance_Å": 1.1, "all_electrons_eV": 29.82, "VASP_eV": {"Na and Cu at 400 eV": -1.992, "Na_pv and Cu_pv at 400 eV": 18.02, "Na_sv_GW and Cu_sv_GW at 900 eV": 35.53}, "error_in_%": {"Na and Cu at 400 eV": -106.7, "Na_pv and Cu_pv at 400 eV": -39.6, "Na_sv_GW and Cu_sv_GW at 900 eV": 19.2}}, {"distance_Å": 1.2, "all_electrons_eV": 18.38, "VASP_eV": {"Na and Cu at 400 eV": 1.734, "Na_pv and Cu_pv at 400 eV": 13.44, "Na_sv_GW and Cu_sv_GW at 900 eV": 21.26}, "error_in_%": {"Na and Cu at 400 eV": -90.6, "Na_pv and Cu_pv at 400 eV": -26.9, "Na_sv_GW and Cu_sv_GW at 900 eV": 15.7}}, {"distance_Å": 1.3, "all_electrons_eV": 11.45, "VASP_eV": {"Na and Cu at 400 eV": 3.3, "Na_pv and Cu_pv at 400 eV": 10.07, "Na_sv_GW and Cu_sv_GW at 900 eV": 13.06}, "error_in_%": {"Na and Cu at 400 eV": -71.2, "Na_pv and Cu_pv at 400 eV": -12.0, "Na_sv_GW and Cu_sv_GW at 900 eV": 14.1}}, {"distance_Å": 1.4, "all_electrons_eV": 7.139, "VASP_eV": {"Na and Cu at 400 eV": 3.388, "Na_pv and Cu_pv at 400 eV": 7.09, "Na_sv_GW and Cu_sv_GW at 900 eV": 8.088}, "error_in_%": {"Na and Cu at 400 eV": -52.5, "Na_pv and Cu_pv at 400 eV": -0.7, "Na_sv_GW and Cu_sv_GW at 900 eV": 13.3}}, {"distance_Å": 1.5, "all_electrons_eV": 4.362, "VASP_eV": {"Na and Cu at 400 eV": 2.706, "Na_pv and Cu_pv at 400 eV": 4.59, "Na_sv_GW and Cu_sv_GW at 900 eV": 4.918}, "error_in_%": {"Na and Cu at 400 eV": -38.0, "Na_pv and Cu_pv at 400 eV": 5.2, "Na_sv_GW and Cu_sv_GW at 900 eV": 12.7}}, {"distance_Å": 1.6, "all_electrons_eV": 2.509, "VASP_eV": {"Na and Cu at 400 eV": 1.77, "Na_pv and Cu_pv at 400 eV": 2.668, "Na_sv_GW and Cu_sv_GW at 900 eV": 2.831}}, {"distance_Å": 1.8, "all_electrons_eV": 0.336, "VASP_eV": {"Na and Cu at 400 eV": 0.164, "Na_pv and Cu_pv at 400 eV": 0.374, "Na_sv_GW and Cu_sv_GW at 900 eV": 0.464}}, {"distance_Å": 2.0, "all_electrons_eV": -0.754, "VASP_eV": {"Na and Cu at 400 eV": -0.797, "Na_pv and Cu_pv at 400 eV": -0.733, "Na_sv_GW and Cu_sv_GW at 900 eV": -0.688}}]}, "notes_on_the_results": {"doubts": ["At 1.1 Å a coupled-cluster amplitude is over 0.25, so one determinant describes the pair poorly, and MP2 and CCSD(T) are less sure there."]}, "run_times": ["a free atom's levels in PySCF, in r²SCAN and then Hartree–Fock, to choose its frozen core, 2 runs (1 atoms): 3 s each on 16 vCPUs (AMD EPYC).", "all-electron runs of a free atom in PySCF: a search of its configurations in r²SCAN, and then LDA, PBE0, ωB97M-V, Hartree–Fock, MP2 and CCSD(T), 2 runs (1 atoms): 14 to 32 s each on 16 vCPUs (AMD EPYC).", "all-electron runs of the pair at each distance in PySCF: a search of its configurations in r²SCAN, and then LDA, PBE0, ωB97M-V, Hartree–Fock, MP2 and CCSD(T) (2 atoms): 1,296 s on 16 vCPUs (AMD EPYC).", "a search of the pair's configurations, in all-electron Hartree–Fock in PySCF (2 atoms): 331 s on 16 vCPUs (AMD EPYC).", "all-electron runs of a free atom in PySCF, from each high-spin filling of its s and d orbitals: r²SCAN, LDA, PBE0, ωB97M-V, Hartree–Fock, MP2 and CCSD(T) (1 atoms): 25 s on 16 vCPUs (Intel Xeon).", "all-electron r²SCAN single points without spin in PySCF, of the pair and its atoms (2 atoms): 90 s on 16 vCPUs (AMD EPYC)."]}